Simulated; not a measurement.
{"formula": "Lu3Ir2Hg", "space_group": "P4/mmm", "property": "Mössbauer parameters", "of": {"nucleus": "193Ir"}, "method": {"name": "r²SCAN", "program": "dft", "known_error": "These runs use the DFT code's usual PAW data, as the ground state did."}, "notes": ["The hyperfine field rests on the calculated magnetic order, leaves out its orbital and dipolar parts, which can be as large, and isn't given as a value. It has hardly been tested at this nucleus, and may be several times off.", "Spin–orbit coupling is left out, which can move the gradients at and beside Lu, Ir and Hg. In our tests it moved some heavy elements' by next to nothing, and Bi's in Bi₂Se₃ by over half.", "The gradients are those of the magnetic state, whose order, uneven filling of the orbitals or slight distortion can give a site a gradient or an asymmetry that the structure's symmetry forbids."], "caution": "The crystal's structure or ground state is in some doubt; see the notes after the results.", "structure": {"cell": {"a": 3.346, "c": 10.852}, "sites": [["Lu", "1a", 0, 0, 0], ["Lu", "2g", 0, 0, 0.3083], ["Ir", "2h", 0.5, 0.5, 0.1585], ["Hg", "1d", 0.5, 0.5, 0.5]], "relaxed_in": "r²SCAN", "starting_structure": "a calculated one from the Alexandria database"}, "values": {"sites": {"Ir": {"isomer_shift_mm_per_s": 1.21, "quadrupole_splitting_mm_per_s": -0.32, "Vzz_1e21_V_per_m2": -2.1, "asymmetry": 0, "Vzz_axis": "along c", "contact_hyperfine_field_T": null}}}, "ground_state": {"method": "r²SCAN", "program": "dft", "energy_above_hull_meV_per_atom": 0, "magnetic_order": "antiferromagnetic", "kind_of_order_is_decided_in_this_method": false}, "notes_on_the_results": {"notes": ["The parameters are for atoms at rest. Velocities are for the γ ray of 73 keV. The splitting has the sign of eQVzz, for the ground level's tabulated quadrupole moment Q of +751 mb (Stone, IAEA, INDC(NDS)-0833, 2021).", "At Ir, a coarser mesh of k-points changes the quadrupole splitting by 0.07 mm/s.", "At Ir the calculation gives a contact hyperfine field of size 31.1 T.", "By Löwdin's projections in the DFT code, Ir's d orbitals hold 8.08 electrons, and dxy + dx²−y² − (dxz + dyz)/2 − dz² is −0.05, with z along the axis of Vzz. These counts move charge from anions to cations, so they compare only between sites with like neighbours, and to about 0.03 electron. A positive imbalance makes Vzz more positive, but uneven p orbitals, which aren't counted, often outweigh it.", "The isomer shift is against Ir metal, from the density at the nucleus by a straight line that is fitted to the measured shifts of 7 sites. So few sites make the known error itself unsure, and five of them are complex ions, which we calculated in salts of our own choice.", "The remaining notes are on the crystal's structure and ground state.", "The magnetic order is undecided, since the lowest states are too close to rank with confidence. Only some starts reach its moments, and DFT often gives such a metal moments that the real one lacks, so this one's may not be real."]}, "run_times": {"this_property": ["r²SCAN single point with electric field gradients (12 atoms, 784 k-points, spin-polarised): 2.0 min on 16 vCPUs (Intel Xeon).", "r²SCAN single point with electric field gradients on a coarser k-mesh as a check (12 atoms, 484 k-points, spin-polarised): 3.8 min on 4 vCPUs (Intel Xeon).", "r²SCAN single point (12 atoms, 484 k-points, spin-polarised): 50 s on 16 vCPUs (Intel Xeon).", "Together these used 61 vCPU-minutes."]}}